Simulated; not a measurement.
{"series": "A molecule parts over two of the surface's atoms (the etchant: HX; the proton's relay: none; the surface: bare monoclinic HfO₂(001); the earlier steps: 2 × HX on one Hf; the atoms to which its halves are drawn: Hf and O)", "what_changes": "the halogen X", "about": "These values are gathered from the members' own records, and the series may have further members that aren't given here. A pair of members is compared in the methods that have both. The methods disagree on it if two put it in opposite orders, each by more than any stated margin, and it's otherwise too close to tell if one is within that margin. Signs are counted likewise. A percentage is null where the mean size is within the margin. Agreement between methods doesn't show that they're right.", "quantities": [{"quantity": "the adsorption energy, in eV", "methods_and_checks": ["Plane-wave PAW DFT on slabs in the DFT code, with no zero-point terms. A learned potential proposed the structures, r²SCAN+rVV10 converged them, and any other method is a single point on those. This sort of step hasn't been checked against measurements. Where 17 saddles from the same search were set against experiments, mostly for small molecules on silicon and metals, r²SCAN+rVV10's energy from the gas was off by 0.38 eV on average (70% of their mean size), and too low in 16. RPBE has no dispersion term, so can put a state that dispersion binds, as it does a large adsorbed molecule, far too high. The methods' agreement is therefore also counted without it."], "members": [{"member": "F", "note": "Its own record lists a doubt. Its path starts with one bond already parted, for which no saddle was located. In its path's product the new halogen also bridges to a second cation, Hf84.", "HSE06-D3(BJ)": -0.46, "rev-vdW-DF2": -0.48, "RPBE": -0.06, "ωB97M-V": -0.61}, {"member": "Br", "note": "Its own record lists a doubt. In its path's product the new halogen also bridges to a second cation, Hf83. ", "r²SCAN+rVV10": -0.33, "HSE06-D3(BJ)": -0.39, "rev-vdW-DF2": -0.26, "RPBE": 0.11, "ωB97M-V": -0.3}]}, {"quantity": "the reaction energy, in eV", "methods_and_checks": ["Plane-wave PAW DFT on slabs in the DFT code, with no zero-point terms. A learned potential proposed the structures, r²SCAN+rVV10 converged them, and any other method is a single point on those. This sort of step hasn't been checked against measurements. Where 17 saddles from the same search were set against experiments, mostly for small molecules on silicon and metals, r²SCAN+rVV10's energy from the gas was off by 0.38 eV on average (70% of their mean size), and too low in 16. RPBE has no dispersion term, so can put a state that dispersion binds, as it does a large adsorbed molecule, far too high. The methods' agreement is therefore also counted without it."], "members": [{"member": "F", "note": "Its own record lists a doubt. Its path ends as *HfF₂–F + H (on 1 O), where F101 is shared with Hf84. It's to the lowest product found, which is at another bond or site than the path. The path's own is -0.30 eV in r²SCAN+rVV10. The lowest product also has Hf84–F97 and Hf86–O93 formed, and Hf85–O93 parted, which its energy includes. The lowest product found is another form of *HfF₂–F + H (on 1 O). ", "r²SCAN+rVV10": -1.9, "HSE06-D3(BJ)": -1.64, "rev-vdW-DF2": -1.53, "RPBE": -0.84, "ωB97M-V": -1.88}, {"member": "Cl", "note": "Its own record lists a doubt. In its path's product the new halogen also bridges to a second cation, Hf83. Its path ends as *HfCl₂–Cl + H (on 1 O), where Cl101 is shared with Hf83. This value counts from a form of the surface 0.26 eV below the prepared one in r²SCAN+rVV10. ", "r²SCAN+rVV10": -0.8, "HSE06-D3(BJ)": -0.81, "rev-vdW-DF2": -0.56, "RPBE": 0.25, "ωB97M-V": -0.91}, {"member": "Br", "note": "Other bonds changed too, so its value isn't this step's. In its path's product the new halogen also bridges to a second cation, Hf83."}], "agreement": {"margin": 0.03, "all methods but RPBE": {"on_each_member's_sign": {"agree": 2, "disagree": 0}, "on_each_pair's_order": {"agree": 1, "disagree": 0}}, "all methods": {"on_each_member's_sign": {"agree": 1, "disagree": 1}, "on_each_pair's_order": {"agree": 1, "disagree": 0}}, "HSE06-D3(BJ) against r²SCAN+rVV10": {"on_each_member's_sign": {"agree": 2, "disagree": 0}, "on_each_pair's_order": {"agree": 1, "disagree": 0}, "mean_difference": 0.125, "mean_absolute_difference_as_percent_of_the_mean_size": 10.0, "mean_absolute_difference_in_changes_between_members_as_percent_of_their_mean_size": 24.5}, "rev-vdW-DF2 against r²SCAN+rVV10": {"on_each_member's_sign": {"agree": 2, "disagree": 0}, "on_each_pair's_order": {"agree": 1, "disagree": 0}, "mean_difference": 0.305, "mean_absolute_difference_as_percent_of_the_mean_size": 22.6, "mean_absolute_difference_in_changes_between_members_as_percent_of_their_mean_size": 11.8}, "ωB97M-V against r²SCAN+rVV10": {"on_each_member's_sign": {"agree": 2, "disagree": 0}, "on_each_pair's_order": {"agree": 1, "disagree": 0}, "mean_difference": -0.045, "mean_absolute_difference_as_percent_of_the_mean_size": 4.8, "mean_absolute_difference_in_changes_between_members_as_percent_of_their_mean_size": 11.8}, "RPBE against r²SCAN+rVV10": {"on_each_member's_sign": {"agree": 1, "disagree": 1}, "on_each_pair's_order": {"agree": 1, "disagree": 0}, "mean_difference": 1.06, "mean_absolute_difference_as_percent_of_the_mean_size": 78.1, "mean_absolute_difference_in_changes_between_members_as_percent_of_their_mean_size": 0.9}}}]}